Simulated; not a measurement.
{"title": "Selective deposition: binding and first reactions of Ru(tmm)(CO)₃ [tricarbonyl(trimethylenemethane)ruthenium] on β-Si₃N₄(0001) with 6.0 Cl and 6.0 NH per nm²", "notation": "A star marks what is bound to the surface. ·H marks a molecule or ligand that has taken up a hydrogen. tmm is trimethylenemethane and CO is carbonyl.", "series": [{"series": "Selective deposition: Ru(tmm)(CO)₃ [tricarbonyl(trimethylenemethane)ruthenium] on each surface", "what_changes": "the surface"}, {"series": "Selective deposition: each precursor on β-Si₃N₄(0001) with 6.0 Cl and 6.0 NH per nm²", "what_changes": "the precursor"}], "method": {"slab": "The slab was cut from the bulk crystal, with five atomic planes. Its lowest layers are held at the bulk's places, and their cut bonds are capped with H. Its top was annealed with the learned potential PET-MAD-S 1.6, and r²SCAN+rVV10 then chose among several forms. For this record DFT relaxed all but the 60 held atoms of the slab's 141 (Si₄₅N₆₀H₂₇Cl₉), in a periodic cell of 13.16 by 13.16 Å at 120° (1.50 nm²) that is 30 Å high.", "dft": "Plane-wave PAW DFT, with a cutoff of 540 eV (around which the plane waves fade out), the Γ point alone, Gaussian smearing of 0.01 eV and a dipole correction. Each gas is one molecule in a box, at the same cutoff. Structures were converged on r²SCAN+rVV10's own forces, to 0.03 eV/Å unless a doubt says otherwise, by our optimiser, in which a learned potential only chooses the next point. Each energy is then a single point with a search for lower electronic states, magnetic ones included. The values in HSE06-D3(BJ), optB88-vdW, rev-vdW-DF2 and ωB97M-V are such single points on r²SCAN+rVV10's structures, and not those methods' own minima or saddles.", "search_for_poses": "Poses of the whole molecule were proposed by the learned potential PET-MAD-S 1.6.0 and another learned potential, from 240 starts and by brief heating. DFT relaxed 7 of the lowest. The bound state is the lowest that stayed whole, of those and of the reactions' own starts, and a lower one may exist.", "search_for_reactions": "The sorts of reaction were chosen by rule, from the molecule's groups and the face's sites. Each was searched with the potential PET-MAD (PET-MAD-S 1.6, learned from r²SCAN without spin), with D3(BJ) added, from many docked starts at a few sites of each kind and from the lowest poses, by climbing from half-made bonds and by driving them. A second search with a learned potential proposed further paths. DFT followed the likeliest paths of the likeliest sorts, going by their tops and by how firmly their products are held. A product is its own path's, and a lower one may lie at another site. A saddle has a negative curvature in DFT, and was followed down on both sides. No barrier was searched for between the gas, the bound state and a path's own start. A lower path, or another reaction altogether, may exist.", "warnings": "The optimiser's points go through the program's interface for dynamics, which can warn of a trajectory's energy whenever the search jumps to an unrelated structure. A real change of electronic state at a given structure shows against its single point, and is then listed as a doubt.", "states": "All of these are r²SCAN+rVV10's, unless a key names another method. An atom's number is its place in the cell, and a bonded neighbour is any atom within about 1.3 times the sum of the covalent radii, which at a saddle can be a mere contact. Energies count from the surface before the step, with any arriving gas far away. An imaginary wavenumber is from DFT's curvature along a direction that the optimiser's model gave, so its size is a lower limit. A slab's gap and edges are those of the whole thin slab at its k-points, surface states and underside included, so they aren't the material's own. Where a molecule has no bound empty level, its LUMO is a state of its box. The dipole is the whole cell's, and is positive where its positive end is on top. Lists of vibrations hold the other atoms still, and so can give a smaller imaginary one. Positions are those of the molecule and the atoms that hold it, with the vacuum along +z."}, "known_errors": ["This method's transition states missed our check against measurements: r²SCAN+rVV10 put 18 of 19, mostly of small molecules on silicon and metals, lower against the gas than experiments do, and was off by 0.38 eV on average (76% of their mean size, or 3.7 decades in a rate at 250 °C), and rev-vdW-DF2 by 0.30 eV (59%). A second check judged r²SCAN+rVV10's mean errors by pass marks that we fixed beforehand. Its measurements are mostly of small molecules, and its desorptions mostly of weakly bound ones, near 200 K. The 55 free-energy barriers to desorption from metals were 22% off, mostly too high, which passes, but is no better than guessing one value for all (rev-vdW-DF2 was 30% off, mostly too low, and misses). Without Au and Ag r²SCAN+rVV10's error is 32%, which would miss. The 31 on bare oxides and graphite were 18% off, which passes (rev-vdW-DF2 was 29% off, and misses). The 20 prefactors of desorption were 1.5 decades off, mostly too high, which only just passes, but is no better than guessing one value for all. The 16 free-energy barriers to a first reaction on metals were 26% off, mostly too low, which misses (rev-vdW-DF2 was 26% off, mostly too low, and misses). The 14 free-energy barriers to a layer's decomposition on metals were 51% off, mostly too high, which misses, and is no better than guessing one value for all (rev-vdW-DF2 was 50% off, and misses). The worst was four times too high, in a perfect layer that left its fragments no free site, and 3 more layers gave no value. The 10 chances that a precursor reacts at a collision were 4.2 decades off, too high in 8, which misses, and is no better than guessing one value for all (rev-vdW-DF2 was 4.0 decades off, too high in 8, and misses). About half of those references are our estimates from the dose that saturates a face, whereas the calculation is for its best site. The 12 chances that H₂ or CH₄ reacts at a collision with a metal were 1.6 decades off, too high in 12, which passes (rev-vdW-DF2 was 1.0 decades off, too high in 10, and passes). The 43 full layers' densities were 27% off, which misses. On metals the outcome was right for 42 of 43 molecules that react on heating, and 18 of 27 that leave whole, which misses. Another 5 of its slowest cases hadn't ended. No rate was checked for a precursor of Mo, Ru or Hf, on a native oxide, or for any precursor on a layer.", "In r²SCAN+rVV10, 39 bound states moved by 0.02 eV on average (1% of the binding), and by 0.2 eV at most. The tops of 34 fastest reactions moved by 0.11 eV (11% of the barrier): four were lower by 0.1 to 0.5 eV, and three were higher, the worst by 0.8 and 1.2 eV. Once a slower reaction's top fell by 0.5 eV, which made it the fastest. Both searches share their potentials and their rules for sites, so they can miss the same path.", "Outside the rates, energies are electronic ones, extrapolated to no smearing, with no zero-point, thermal or entropy terms and no spin–orbit coupling. They hold for this slab and coverage, and the slab's size wasn't varied for this case.", "The face is one ideal slab, without steps, defects or impurities other than any that its description names, and it carries one such molecule in each cell.", "These are calculated steps on ideal slabs, and no forecast of whether or where a film grows, even where the methods agree. A rule that we built on such steps called 22 of 50 published cases of selective deposition rightly (44%), where always saying “no selectivity” gets 25."], "binding": {"value": {"quantity": "adsorption energy, which is negative where it binds. With its sign turned it's the barrier to desorption, if none lies in the way of adsorption", "eV": {"r²SCAN+rVV10": -0.37, "HSE06-D3(BJ)": -0.43, "optB88-vdW": -0.48, "rev-vdW-DF2": -0.32, "ωB97M-V": -0.41}, "agreement": "The slab's 5 methods with dispersion agree on the sign, and span 0.16 eV, or 43% of r²SCAN+rVV10's value."}, "relaxed_poses_above_the_lowest_in_r²SCAN+rVV10_eV": "0.00, 0.00, 0.00, 0.00, 0.00, 0.02, 0.03. These are the relaxations' own energies, before any search for a lower magnetic state.", "held_by": "no bond or hydrogen bond, going by distances", "shortest_distances_Å": {"its H to the face's Cl": 2.88}, "states": {"the surface alone": {"bonded_neighbours_Å": {"Cl139": "Si91 2.07"}, "bader_charges_e": {"Cl139": -0.79}, "gap_eV": {"r²SCAN+rVV10": 4.64, "HSE06-D3(BJ)": 5.04}, "band_edges_from_the_vacuum_eV": {"r²SCAN+rVV10": {"highest_filled": -6.46, "lowest_empty": -1.82}, "HSE06-D3(BJ)": {"highest_filled": -7.08, "lowest_empty": -2.04}}, "dipole_e_Å": -1.1}, "the free molecule": {"bonded_neighbours_Å": {"Ru142": "C155 1.91, C153 1.91, C157 1.91, C144 2.08, C143 2.24, C146 2.24, C145 2.24", "H147": "C143 1.08", "O156": "C155 1.14"}, "bader_charges_e": {"Ru142": 0.9, "H147": 0.03, "O156": -1.19}, "homo_lumo_gap_eV": {"r²SCAN+rVV10": 5.03, "HSE06-D3(BJ)": 5.85}}, "the bound molecule": {"bonded_neighbours_Å": {"Cl139": "Si91 2.07", "Ru142": "C155 1.91, C157 1.91, C153 1.92, C144 2.08, C146 2.24, C145 2.24, C143 2.25", "H147": "C143 1.08", "O156": "C155 1.15"}, "bader_charges_e": {"Cl139": -0.79, "Ru142": 0.9, "H147": 0.04, "O156": -1.2, "sum over the atoms from the gas": -0.01}, "gap_eV": {"r²SCAN+rVV10": 4.62, "HSE06-D3(BJ)": 5.04}, "dipole_e_Å": -1.01}}, "vibrations": {"method": "r²SCAN+rVV10, harmonic, with imaginary wavenumbers written as negative", "moving_atoms": "C7H6O3Ru", "zero_point_energy_less_the_reactants_eV": 0.01, "wavenumbers_per_cm": [3230, 3223, 3221, 3134, 3128, 3126, 2109, 2047, 2029, 1506, 1493, 1492, 1370, 1367, 1047, 1043, 991, 965, 929, 902, 901, 826, 823, 795, 765, 569, 556, 552, 487, 484, 475, 471, 469, 439, 433, 431, 392, 353, 346, 111, 104, 92, 89, 84, 80, 46, 33, 28, 26, 17, 11]}, "positions_Å": "Si91 1.16 5.16 12.99; Cl139 0.14 5.17 14.79; Ru142 -0.07 2.62 18.65; C143 1.81 3.48 17.77; C144 1.65 3.67 19.17; C145 1.75 2.47 19.96; C146 0.60 4.56 19.55; H147 1.64 4.31 17.10; H148 2.51 2.73 17.42; H149 1.53 2.53 21.02; H150 2.45 1.71 19.65; H151 0.36 4.66 20.60; H152 0.40 5.42 18.93; C153 0.07 0.88 17.85; O154 0.19 -0.16 17.39; C155 -1.34 3.36 17.44; O156 -2.11 3.84 16.74; C157 -1.33 2.16 20.01; O158 -2.06 1.90 20.86"}, "reactions": [{"sort": "loss of its CO to the gas", "equation": "Ru(tmm)(CO)₃ → Ru(tmm)(CO)₂* + CO", "reacting_bonds": {"where_the_path's_search_began": "at a Cl atom bonded to one Si", "bonds_to_form": ["Ru142–Cl139"], "bonds_to_break": ["Ru142–C153"]}, "outcome": "One saddle was found on the path.", "values": [{"quantity": "barrier, from the bound molecule to the highest saddle", "eV": {"r²SCAN+rVV10": 1.87, "HSE06-D3(BJ)": 1.83, "optB88-vdW": 1.74, "rev-vdW-DF2": 1.84, "ωB97M-V": 1.66}, "agreement": "The slab's 5 methods with dispersion span 0.21 eV, or 11% of r²SCAN+rVV10's value."}, {"quantity": "energy of the highest saddle, from the reactants apart", "eV": {"r²SCAN+rVV10": 1.49, "HSE06-D3(BJ)": 1.4, "optB88-vdW": 1.26, "rev-vdW-DF2": 1.52, "ωB97M-V": 1.25}, "agreement": "The slab's 5 methods with dispersion agree on the sign, and span 0.27 eV, or 18% of r²SCAN+rVV10's value."}, {"quantity": "reaction energy with all the products on the surface, from the reactants apart", "eV": {"r²SCAN+rVV10": 1.23, "HSE06-D3(BJ)": 1.1, "optB88-vdW": 1.02, "rev-vdW-DF2": 1.3, "ωB97M-V": 0.9}, "agreement": "The slab's 5 methods with dispersion agree on the sign, and span 0.40 eV, or 33% of r²SCAN+rVV10's value."}, {"quantity": "reaction energy with the by-product in the gas, from the reactants apart", "eV": {"r²SCAN+rVV10": 1.34, "HSE06-D3(BJ)": 1.2, "optB88-vdW": 1.15, "rev-vdW-DF2": 1.36, "ωB97M-V": 1.02}, "agreement": "The slab's 5 methods with dispersion agree on the sign, and span 0.34 eV, or 25% of r²SCAN+rVV10's value."}, {"quantity": "desorption energy of the by-product, which includes the surface's relaxation afterwards, with no barrier searched for", "eV": {"r²SCAN+rVV10": 0.11, "HSE06-D3(BJ)": 0.1, "optB88-vdW": 0.14, "rev-vdW-DF2": 0.07, "ωB97M-V": 0.11}, "agreement": "The slab's 5 methods with dispersion agree on the sign, and span 0.07 eV, or 64% of r²SCAN+rVV10's value."}], "states": [{"state": "the path's start", "is": "a minimum", "energy_eV": -0.36, "lengths_Å": {"Ru142–Cl139": 4.01, "Ru142–C153": 1.91}, "bonded_neighbours_Å": {"Cl139": "Si91 2.07", "Ru142": "C153 1.91, C155 1.91, C157 1.91, C144 2.08, C143 2.24, C146 2.24, C145 2.24", "C153": "O154 1.14, Ru142 1.91"}, "bader_charges_e": {"Cl139": -0.79, "Ru142": 0.9, "C153": 1.0, "sum over the atoms from the gas": -0.01}, "gap_eV": {"r²SCAN+rVV10": 4.63, "HSE06-D3(BJ)": 5.04}, "dipole_e_Å": -1.02}, {"state": "the saddle", "is": "a saddle", "energy_eV": 1.49, "lengths_Å": {"Ru142–Cl139": 3.15, "Ru142–C153": 3.0}, "angles_deg": {"C153–Ru142–Cl139": 63}, "imaginary_wavenumber_per_cm": 85, "bonded_neighbours_Å": {"Cl139": "Si91 2.08", "Ru142": "C155 1.88, C157 1.89, C144 2.07, C146 2.13, C143 2.26, C145 2.28", "C153": "O154 1.13"}, "bader_charges_e": {"Cl139": -0.79, "Ru142": 0.83, "C153": 1.16}, "gap_eV": {"r²SCAN+rVV10": 2.88, "HSE06-D3(BJ)": 3.74}, "dipole_e_Å": -1.13}, {"state": "the path's end", "is": "a minimum", "energy_eV": 1.23, "lengths_Å": {"Ru142–Cl139": 2.66, "Ru142–C153": 3.82}, "bonded_neighbours_Å": {"Cl139": "Si91 2.11, Ru142 2.66", "Ru142": "C155 1.88, C157 1.89, C144 2.07, C146 2.14, C143 2.26, C145 2.26, Cl139 2.66", "C153": "O154 1.13"}, "bader_charges_e": {"Cl139": -0.77, "Ru142": 0.83, "C153": 1.19}, "gap_eV": {"r²SCAN+rVV10": 3.48, "HSE06-D3(BJ)": 4.29}, "dipole_e_Å": -1.23}, {"state": "the surface after the step", "is": "a minimum", "lengths_Å": {"Ru142–Cl139": 2.61}, "bonded_neighbours_Å": {"Cl139": "Si91 2.11, Ru142 2.61", "Ru142": "C155 1.88, C157 1.89, C144 2.07, C146 2.14, C145 2.26, C143 2.26, Cl139 2.61"}, "bader_charges_e": {"Cl139": -0.78, "Ru142": 0.83}, "gap_eV": {"r²SCAN+rVV10": 3.51, "HSE06-D3(BJ)": 4.27}, "band_edges_from_the_vacuum_eV": {"r²SCAN+rVV10": {"highest_filled": -5.99, "lowest_empty": -2.47}, "HSE06-D3(BJ)": {"highest_filled": -6.51, "lowest_empty": -2.24}}, "dipole_e_Å": -1.25}, {"state": "the leaving gas", "is": "a molecule of CO", "bonded_neighbours_Å": {"C153": "O154 1.13"}, "bader_charges_e": {"C153": 1.21}, "homo_lumo_gap_eV": {"r²SCAN+rVV10": 7.82, "HSE06-D3(BJ)": 9.19}}], "vibrations_at_its_top": {"method": "r²SCAN+rVV10, harmonic, with imaginary wavenumbers written as negative", "moving_atoms": "C7H6O3Ru", "zero_point_energy_less_the_reactants_eV": -0.05, "wavenumbers_per_cm": [3221, 3215, 3210, 3125, 3117, 3115, 2144, 2049, 1993, 1504, 1501, 1486, 1383, 1353, 1050, 1040, 1016, 964, 959, 899, 860, 842, 803, 771, 746, 582, 564, 513, 506, 491, 472, 466, 434, 411, 342, 300, 217, 156, 114, 107, 100, 97, 83, 71, 66, 45, 40, 31, 18, 17, -94]}, "positions_Å": {"the saddle": "Si91 1.17 5.15 12.99; Cl139 0.13 5.14 14.79; Ru142 0.88 5.82 17.77; C143 1.65 3.70 17.73; C144 1.02 4.12 18.93; C145 -0.39 4.31 18.91; C146 1.72 5.19 19.61; H147 2.73 3.63 17.70; H148 1.11 3.06 17.04; H149 -0.88 4.72 19.78; H150 -0.99 3.68 18.26; H151 1.26 5.64 20.48; H152 2.81 5.17 19.62; C153 -2.02 6.02 17.02; O154 -2.85 6.35 17.70; C155 2.46 6.63 17.15; O156 3.50 7.09 16.96; C157 0.14 7.44 18.39; O158 -0.24 8.41 18.88", "the surface after the step": "Si91 1.17 5.16 12.98; Cl139 0.09 5.14 14.79; Ru142 0.94 5.81 17.16; C143 1.61 3.71 17.68; C144 0.64 4.30 18.54; C145 -0.67 4.48 18.02; C146 1.13 5.45 19.27; H147 2.64 3.65 18.01; H148 1.29 2.98 16.95; H149 -1.41 5.00 18.62; H150 -1.06 3.76 17.32; H151 0.44 6.01 19.88; H152 2.16 5.44 19.62; C155 2.64 6.59 16.96; O156 3.68 7.08 16.99; C157 0.05 7.46 17.31; O158 -0.46 8.47 17.54"}}], "other_sorts_that_were_searched": [{"sort": "addition of the face's N–H to its tmm ligand and its Ru", "equation": "N–H* + Ru(tmm)(CO)₃ → N–Ru(CO)₃(tmm·H)*", "outcome": "The path has a hump, at which no saddle was found. Nor did the potential find a product that holds together."}], "rates": {"about": "Rates are by transition-state theory, from each named method's energies on r²SCAN+rVV10's structures, with a value for each temperature. The spread is the range of the methods' logarithms. rev-vdW-DF2 and optB88-vdW are close kin, so their agreement shows little. Gases are ideal, with their translation, rigid rotation, symmetry number and spin. Calculated vibrations are r²SCAN+rVV10's harmonic ones, of the whole molecule and of the surface's light atoms that it engages. A small imaginary one counts as real, and any under 50 cm⁻¹ is raised to that. Every site is taken to cover 0.2 nm², to match the calculated one, to ignore its neighbours and to trap each molecule that strikes it while it's empty. Desorption follows from that by detailed balance. “At once” marks a constant over kT/h, about 10¹³ s⁻¹, where this theory fails and no spread is given. A reaction's rate is how fast an unreacted site is converted for good, if that were its only reaction. A product can fall back until its by-product leaves, or until a further step uses it up, which is assumed to take a second. Only the time that a site spends unreacted is counted, so a rate can exceed that step's. The rate includes the wait for a molecule, so it can't exceed the collisions, and methods that all reach that limit may still differ on the barrier. Tunnelling, other conformers and a weakly bound molecule's free gliding are left out, so the spread isn't the whole error. These are single steps on an ideal face, and not rates of growth.", "celsius": [150, 250, 350, 450], "gas_pressure_Pa": 10, "log10_collisions_with_a_site_per_second": [4.2, 4.2, 4.1, 4.1], "the_whole_molecule": {"vibrations": "calculated", "entropy_of_adsorption_J_per_mol_K_at_250_C_and_1_bar": -169, "desorption": {"log10_rate_constant_per_second": {"r²SCAN+rVV10": ["at once", "at once", "at once", "at once"], "rev-vdW-DF2": ["at once", "at once", "at once", "at once"], "optB88-vdW": [12.4, "at once", "at once", "at once"], "HSE06-D3(BJ)": ["at once", "at once", "at once", "at once"], "ωB97M-V": ["at once", "at once", "at once", "at once"]}}, "log10_share_of_sites_taken_if_it_did_not_react": {"r²SCAN+rVV10": [-9.4, -10.1, -10.5, -10.8], "rev-vdW-DF2": [-10.1, -10.6, -11.0, -11.2], "optB88-vdW": [-8.1, -9.1, -9.6, -10.1], "HSE06-D3(BJ)": [-8.8, -9.6, -10.1, -10.4], "ωB97M-V": [-9.0, -9.7, -10.2, -10.6], "spread": [2.0, 1.5, 1.4, 1.1]}}, "reactions": [{"equation": "Ru(tmm)(CO)₃ → Ru(tmm)(CO)₂* + CO", "vibrations": "calculated", "over_its_transition_state_from_the_bound_molecule": {"log10_prefactor_per_second_at_250_C": 13.7, "arrhenius_activation_energy_eV_at_250_C": {"r²SCAN+rVV10": 1.85, "rev-vdW-DF2": 1.82, "optB88-vdW": 1.72, "HSE06-D3(BJ)": 1.81, "ωB97M-V": 1.64}, "log10_rate_constant_per_second": {"r²SCAN+rVV10": [-8.2, -4.0, -1.2, 0.9], "rev-vdW-DF2": [-8.0, -3.8, -1.0, 1.0], "optB88-vdW": [-6.8, -2.9, -0.2, 1.7], "HSE06-D3(BJ)": [-7.8, -3.7, -0.9, 1.2], "ωB97M-V": [-5.8, -2.0, 0.5, 2.3], "spread": [2.4, 2.0, 1.7, 1.4]}}, "log10_reverse_rate_constant_per_second": {"r²SCAN+rVV10": [9.1, 9.7, 10.1, 10.4], "rev-vdW-DF2": [9.5, 10.0, 10.3, 10.6], "optB88-vdW": [9.3, 9.8, 10.2, 10.5], "HSE06-D3(BJ)": [8.6, 9.3, 9.8, 10.1], "ωB97M-V": [8.1, 8.9, 9.4, 9.8], "spread": [1.4, 1.1, 0.9, 0.8]}, "desorption_of_its_by_product": "at once", "log10_chance_that_a_colliding_molecule_reacts_before_it_leaves": {"r²SCAN+rVV10": [-21.9, -18.3, -15.9, -14.0], "rev-vdW-DF2": [-22.2, -18.6, -16.1, -14.2], "optB88-vdW": [-19.1, -16.1, -14.0, -12.4], "HSE06-D3(BJ)": [-20.8, -17.4, -15.1, -13.4], "ωB97M-V": [-19.0, -15.9, -13.9, -12.3], "spread": [3.2, 2.7, 2.2, 1.9]}, "log10_rate_per_site_per_second": {"r²SCAN+rVV10": [-17.7, -14.1, -11.7, -9.9], "rev-vdW-DF2": [-18.0, -14.4, -12.0, -10.1], "optB88-vdW": [-14.9, -11.9, -9.8, -8.3], "HSE06-D3(BJ)": [-16.5, -13.2, -11.0, -9.3], "ωB97M-V": [-14.7, -11.8, -9.7, -8.2], "spread": [3.3, 2.6, 2.3, 1.9]}}]}, "notes_on_the_results": {"doubts": ["The crystal's own narrow channels run straight through the slab, to its held back. Its lowest empty level lies at its back."]}, "run_times": ["placing of the adsorbate's starts, by geometry alone: 4 s on 4 vCPUs (AMD EPYC).", "relaxations with a learned potential, and not DFT, 2 runs (158 atoms): 2 to 49 s each on one shared H100.", "anneals by molecular dynamics, and relaxations with a learned potential, and not DFT, 2 runs (156 to 158 atoms): 49 to 55 s each on one shared H100.", "search for poses with the learned potential PET-MAD-S 1.6.0 and D3 (158 atoms): 1,948 s on 16 vCPUs (AMD EPYC).", "r²SCAN+rVV10 relaxation, with the learned potential PET-MAD choosing the steps, 11 runs (141 to 158 atoms): 62 to 226 s each on 16 vCPUs (AMD EPYC, Intel Xeon).", "r²SCAN+rVV10 single point, with a search for lower electronic states, 8 runs (141 to 158 atoms): 78 to 736 s each on 16 vCPUs (AMD EPYC, Intel Xeon).", "r²SCAN+rVV10 relaxation of a molecule in the DFT code, with the learned potential PET-MAD choosing the steps, 2 runs (2 to 17 atoms): 38 to 42 s each on 8 vCPUs (AMD EPYC, Intel Xeon).", "r²SCAN+rVV10 single point of a molecule in the DFT code, with a search for lower electronic states, 2 runs (2 to 17 atoms): 44 to 45 s each on 8 vCPUs (AMD EPYC, Intel Xeon).", "search for the step's paths with the learned potential PET-MAD and D3(BJ), 2 runs (158 atoms): 8,914 to 9,090 s each on 16 vCPUs (Intel Xeon).", "first guesses at the step's saddles with the learned potential PET-MAD and D3(BJ), 2 runs (158 atoms): 585 to 987 s each on 16 vCPUs (AMD EPYC).", "searches for saddles and their ends with a learned potential, and not DFT, 6 runs (158 atoms): 25 to 575 s each on one shared H100.", "turning groups about their bonds, with no energies, 2 runs: 2 s each on 4 vCPUs (AMD EPYC, Intel Xeon).", "checks of the proposed structures with the learned potential PET-MAD and D3(BJ), 2 runs (158 atoms): 215 to 281 s each on 8 vCPUs (Intel Xeon).", "r²SCAN+rVV10 search for saddles and their ends in the DFT code, with the learned potential PET-MAD choosing the steps, 2 runs (158 atoms): 3,925 to 10,429 s each on 32 vCPUs (Intel Xeon).", "rev-vdW-DF2 single point of a molecule in the DFT code, with a search for lower electronic states, 2 runs (2 to 17 atoms): 14 to 36 s each on 8 vCPUs (AMD EPYC).", "optB88-vdW single point of a molecule in the DFT code, with a search for lower electronic states, 2 runs (2 to 17 atoms): 13 to 38 s each on 8 vCPUs (AMD EPYC).", "HSE06-D3(BJ) single point of a molecule in the DFT code, with a search for lower electronic states (17 atoms): 16 s on one H200.", "ωB97M-V single point of a molecule in the DFT code, with a search for lower electronic states (17 atoms): 24 s on one H200.", "HSE06-D3(BJ) single point of a molecule in the DFT code, with a search for lower electronic states (2 atoms): 14 s on 8 vCPUs (AMD EPYC).", "ωB97M-V single point of a molecule in the DFT code, with a search for lower electronic states (2 atoms): 34 s on 8 vCPUs (AMD EPYC).", "rev-vdW-DF2 single point, with a search for lower electronic states, 2 runs (141 to 158 atoms): 59 to 108 s each on 16 vCPUs (AMD EPYC, Intel Xeon).", "optB88-vdW single point, with a search for lower electronic states, 2 runs (141 to 158 atoms): 71 to 102 s each on 16 vCPUs (AMD EPYC, Intel Xeon).", "HSE06-D3(BJ) single point, with a search for lower electronic states, 2 runs (141 to 158 atoms): 305 to 686 s each on 16 vCPUs (Intel Xeon).", "ωB97M-V single point, with a search for lower electronic states (141 atoms): 970 s on 16 vCPUs (AMD EPYC).", "rev-vdW-DF2 single points on 4 structures in the DFT code, with a search for lower electronic states (158 atoms): 388 s on 16 vCPUs (Intel Xeon).", "optB88-vdW single points on 4 structures in the DFT code, with a search for lower electronic states (158 atoms): 382 s on 16 vCPUs (Intel Xeon).", "HSE06-D3(BJ) single points on 4 structures in the DFT code, with a search for lower electronic states (158 atoms): 3,386 s on 16 vCPUs (Intel Xeon).", "a run of the DFT code that needed more memory, 2 runs (156 to 158 atoms): 494 to 556 s each on 16 vCPUs (AMD EPYC).", "ωB97M-V single points on 4 structures in the DFT code, with a search for lower electronic states (158 atoms): 3,242 s on 32 vCPUs (AMD EPYC).", "search for the lowest product with the learned potential PET-MAD and D3(BJ) (158 atoms): 764 s on 16 vCPUs (AMD EPYC).", "r²SCAN+rVV10 force constants by finite differences in the DFT code, 9 runs (141 to 158 atoms): 73 to 3,856 s each on 16 vCPUs (AMD EPYC, Intel Xeon).", "r²SCAN+rVV10 force constants by finite differences in the DFT code, 2 runs (2 to 17 atoms): 51 to 810 s each on 8 vCPUs (AMD EPYC, Intel Xeon).", "ωB97M-V single point, with a search for lower electronic states (158 atoms): 1,567 s on 32 vCPUs (Intel Xeon)."]}